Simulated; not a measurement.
{"formula": "Zn2Si2AsP3", "space_group": "C2", "property": "point defect", "of": {"defect": "P on As's site"}, "method": {"name": "DD-RSH-CAM supercell at one k-point, with the atoms held where r²SCAN left them after a search in PBEsol, and corrected for its size", "program": "VASP 6.6.1, with our DFT code for the band gap and the permittivities, and pydefect 0.10.1 for the correction", "known_error": "This sort of defect wasn't checked systematically, but donors' levels deeper than 0.1 eV were 0.4 eV from measured ones on average, and anion vacancies' 0.2 eV."}, "notes": ["Charges from +2 to −2 were calculated, in a supercell of 48 atoms whose images lie 10.1 Å apart. There, at one k-point, VASP relaxed 14 defect structures with PBEsol, and then, with r²SCAN, the best at each charge that the defect held. A relaxation stops, often at its first step in the second functional, once it is predicted to gain under 4 meV more in the first or 8 meV in the second, and that gain is counted. One that runs out of steps may have up to 50 meV left. The size correction (after Kumagai and Oba) uses a static permittivity of 11.5 to 11.6 by axis.", "An electron that might trap itself beside it wasn't sought. Only the nearest neighbours are listed, so longer bonds may be left out.", "The remaining notes are on the crystal's structure and ground state.", "The gap in r²SCAN is typically 20 to 30% too narrow, by our tests."], "values": {"host_band_gap_eV": 1.93, "stable_charges": [0], "transition_levels": []}, "structure": {"cell": {"a": 11.867, "b": 5.424, "c": 5.443, "beta": 116.99}, "sites": [["Zn", "4c", 0.1287, 0, 0.8704], ["Si", "4c", 0.1269, 0.5136, 0.3824], ["As", "2a", 0, 0.2698, 0], ["P", "2b", 0, 0.7427, 0.5], ["P", "4c", 0.2499, 0.7595, 0.268]], "relaxed_in": "r²SCAN", "starting_structure": "a calculated one from the Materials Project"}, "ground_state": {"method": "r²SCAN", "program": "our DFT code", "energy_above_hull_meV_per_atom": 4, "magnetic_order": "none"}, "notes_on_the_results": {"notes": ["VASP then ran DD-RSH-CAM on one of the defect's structures and on the perfect cell, with the atoms held. Those are the states that were stable in r²SCAN or might become so, and the hybrid hasn't tested any other charge. The valence-band top is the perfect cell's highest level, moved by r²SCAN's step from its k-point to the true top, and the gap of 1.9 eV is DD-RSH-CAM's by our DFT code. DD-RSH-CAM's share of exact exchange falls from 100% at short range to 10% at long range, which is the inverse of the crystal's electronic permittivity, and is half way between at 0.4 Å.", "The defect is neutral at every Fermi level, with no level found in the gap. No positive state was found to be stable in the gap. No negative state was found to be stable in the gap.", "Counting from the valence-band top, the study from r²SCAN's energies, in HSE06's gap of 1.9 eV, has no level in the gap.", "At a charge of 0, it has 2 Si at 2.26 Å and 2 Zn at 2.38 Å, where As had 2 Si at 2.35 Å and 2 Zn at 2.44 Å."]}, "run_times": {"this_property": ["Our DFT code, r²SCAN DFPT permittivity and Born charges with their ground state (8 atoms, 128 k-points, 320-point k-mesh for the field's response in a reduced basis): 3.3 min on 16 vCPUs (Intel Xeon).", "Our DFT code, RPA@r²SCAN dielectric matrix at one q-point with its ground state (8 atoms, 4 k-points, 651 empty bands, 150 eV screening cutoff): 17 s on 16 vCPUs (Intel Xeon).", "Our DFT code, DD-RSH-CAM single point (8 atoms, 5×5×5 k-mesh): 2.0 min on 16 vCPUs (Intel Xeon).", "Our DFT code, DD-RSH-CAM's screened stand-in single point with band energies (8 atoms, 5×5×5 k-mesh, bands at 3 k-points): 3.4 min on 16 vCPUs (Intel Xeon).", "Our DFT code, r²SCAN single point (8 atoms, 60 k-points): 5 s on 4 vCPUs (Intel Xeon).", "Our DFT code, HSE06 single point with band energies (8 atoms, 5×5×5 k-mesh, bands at 3 k-points): 59 s on 16 vCPUs (Intel Xeon).", "Our DFT code, r²SCAN single point with band energies (8 atoms, 128 k-points, bands at 4 k-points): 8 s on 4 vCPUs (Intel Xeon).", "Our DFT code, r²SCAN DFPT Γ-point phonons, permittivity and Born charges with their ground state (8 atoms, 128 k-points, 320-point k-mesh for the field's response in a reduced basis): 3.0 min on 16 vCPUs (Intel Xeon).", "pydefect, finite-size charge corrections, 14 runs: 2 s each on 4 vCPUs, summing to 28 s.", "Its runs, timed or not, include those on the perfect crystal, and the semilocal search for the defect's structures."]}}